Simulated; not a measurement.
{"material": "AlN with Mg on 12.5% of the cation sites and Si on 12.5% of the cation sites, stress-free", "series": ["AlN with 6 Mg on cation sites and 6 X on cation sites, in a cell of 48 formula units, stress-free: the element X changes", "AlN with n Mg on cation sites and n Si on cation sites, in a cell of 48 formula units, stress-free: the number n changes", "AlN with 6 X on cation sites and 6 Si on cation sites, in a cell of 48 formula units, stress-free: the element X changes"], "method": "Plane-wave PAW DFT in our DFT code, with static nuclei, in a neutral periodic cell of 48 formula units, Al36Mg6Si6N48. Structures were searched with the learned potential PET-MAD, which also proposed the steps, and relaxed on r²SCAN+rVV10's forces at the k-point (¼, ¼, ¼). Values in r²SCAN, PBEsol and LDA are each relaxed again in that functional, on its own lattice, and HSE06's are single points on the r²SCAN+rVV10 structures. Energies, gaps and charges are taken on four k-points that include Γ, after a search for lower electronic states, which also tries spin in the main method, and in the others if the gap is narrow. A gap is between the last filled and the first empty level there, a defect's included. The smooth cutoff is centred at 570 eV, or 510 eV in HSE06. The cell's size and c/a are free, and it keeps its hexagonal shape. The cations are in one fixed quasi-random arrangement. Coordinations are Hoppe's effective ones, with their weighted bond lengths. The dopants' and vacancies' sites aren't searched again in the reversed state, so it can differ in energy. Uniform reversal is a climbing elastic band on which the columns of atoms along c are held in step. The atoms are otherwise free. A barrier is its top over the starting state. That top wasn't tested for a second unstable direction, so a lower way may lie beside it. The polarisation is half the charge that a reversal moves along c, by Berry phases. Those phases, and the images' and the reversed state's energies, are at (¼, ¼, ¼). The steepest slope is the field along c at which the band's own path would run downhill throughout. Nothing is relaxed in a field, so it only estimates the intrinsic coercive field. Real films switch by nuclei and moving walls, at lower fields. The free path holds no atoms, and its barrier depends on the cell's size. It was searched with PET-MAD, on which its way between the saddles rests. The other methods have only the saddle that is highest in the main one.", "known_errors": ["The checks against measurements give mean differences, for r²SCAN+rVV10 unless another method is named. Our marks were set beforehand. A value's is in brackets, and changes between compositions or stresses have to be within 50% of their size, with 80% going the right way.", "The polarisation, against the remanent one of AlScN, AlBN, AlYN, AlGdN, GaScN and ZnMgO films: 7% off on 15 values (mark 10%); the changes are 37% off; 6 of 6 go the right way. This met our marks.", "The steepest slope of a uniform reversal's energy against its polarisation, in stress-free cells, against alloy films' coercive fields: 4.0 times as large on 9 values (mark 50%). This missed our marks. In clamped AlScN it's 6 times. Films switch by nuclei and moving walls.", "That slope's relative changes, against those of coercive fields: the changes are 39% off; 12 of 14 go the right way. This met our marks.", "Barriers have no measured values. Other dopants weren't checked, nor the effects of vacancies.", "VASP's r²SCAN+rVV10 differs by 1% on 6 barriers (of 228 meV per formula unit on average).", "In undoped crystals, on 24 barriers (of 409 meV per formula unit on average), the differences from the RPA are 3% for r²SCAN+rVV10, 4% for r²SCAN, 8% for PBEsol, 4% for LDA and 2% for HSE06.", "The free path is searched twice, the second time harder, and the lower sound one is kept. ", "Our DFT code warns that the Berry phases' mesh is coarse, but 2×2×4 k-points changed 7 polarisations by 0.2% at most.", "Another quasi-random arrangement of the dopants changed 12 uniform barriers by 4% on average, and 19 meV per formula unit at most."], "starting_state": {"r²SCAN+rVV10": {"a_A": 3.114, "c_A": 4.981, "c_over_a": 1.6, "mean_u": 0.382, "least_and_most_buckling_of_a_column_A": [0.43, 0.69], "volume_per_cation_site_A3": 20.91, "by_element": {"Al": {"coordination": 3.9, "bond_A": 1.884, "bader_charge_e": 2.5}, "Si": {"coordination": 3.9, "bond_A": 1.774, "bader_charge_e": 3.15}, "Mg": {"coordination": 3.9, "bond_A": 2.027, "bader_charge_e": 1.69}, "N": {"coordination": 3.8, "bond_A": 1.875, "bader_charge_e": -2.48}}}, "gap_eV": {"r²SCAN+rVV10": 3.6, "HSE06": 4.4}}, "uniform_reversal": {"by the layered hexagonal structure": {"motion": "Each buckled layer flattens, and buckles the other way.", "barrier_meV_per_formula_unit": {"r²SCAN+rVV10": 225.7, "r²SCAN": 234.9, "PBEsol": 191.4, "LDA": 188.8, "HSE06": 223.5}, "polarisation_uC_per_cm2": {"r²SCAN+rVV10": 134.7, "r²SCAN": 134.4, "PBEsol": 133.5, "LDA": 135.7}, "steepest_slope_as_a_field_there_and_back_MV_per_cm": {"r²SCAN+rVV10": [31.8, 31.7], "r²SCAN": [33.1, 32.6], "PBEsol": [27.2, 27.7], "LDA": [28.0, 28.0]}, "reversed_state's_energy_meV_per_formula_unit": {"r²SCAN+rVV10": -1.1, "r²SCAN": -1.0, "PBEsol": -1.1, "LDA": -1.1}, "r²SCAN+rVV10": {"anions'_mean_travel_against_the_cations_A": 1.176, "effective_charge_of_an_anion_over_that_travel_e": -2.99, "images": {"charge_switched_uC_per_cm2": [0.0, 7.8, 20.3, 38.7, 65.4, 100.9, 133.6, 167.0, 203.0, 230.1, 249.0, 261.4, 269.3], "energy_meV_per_formula_unit": [0.0, 17.5, 68.2, 137.9, 201.8, 225.9, 220.9, 225.2, 201.6, 138.0, 67.1, 16.9, -1.1], "largest_force_left_eV_per_A": 0.06}}, "top": {"r²SCAN+rVV10": {"a_A": 3.278, "c_A": 4.234, "c_over_a": 1.292, "mean_u": 0.4722, "least_and_most_buckling_of_a_column_A": [0.09, 0.14], "volume_per_cation_site_A3": 19.7, "by_element": {"Al": {"coordination": 4.3, "bond_A": 1.926, "bader_charge_e": 2.52}, "Si": {"coordination": 4.2, "bond_A": 1.819, "bader_charge_e": 3.15}, "Mg": {"coordination": 4.6, "bond_A": 2.051, "bader_charge_e": 1.71}, "N": {"coordination": 4.2, "bond_A": 1.918, "bader_charge_e": -2.5}}}, "gap_eV": {"r²SCAN+rVV10": 3.53, "HSE06": 4.28}}}}, "lowest_free_path_found": {"search": "PET-MAD relaxed 10 paths, towards 1 reversed state. The one that was kept, by its r²SCAN+rVV10 top, began as the route by the layered hexagonal structure, taken by single columns. It has 22 high summits in PET-MAD, of which r²SCAN+rVV10 refined 1.", "barrier_meV_per_formula_unit": {"r²SCAN+rVV10": 78.2, "r²SCAN": 75.1, "PBEsol": 75.4, "LDA": 78.5, "HSE06": 75.3}, "r²SCAN+rVV10": {"barrier_eV_per_cell": 3.75, "barrier_over_the_lowest_uniform_one": 0.35, "columns_at_the_top": {"under a fifth of the way": 5, "on their way": 1, "over four fifths of the way": 18}}, "top": {"r²SCAN+rVV10": {"a_A": 3.118, "c_A": 5.055, "c_over_a": 1.621, "mean_u": 0.568, "least_and_most_buckling_of_a_column_A": [-0.72, 0.72], "volume_per_cation_site_A3": 21.28, "by_element": {"Al": {"coordination": 3.9, "bond_A": 1.881, "bader_charge_e": 2.5}, "Si": {"coordination": 3.9, "bond_A": 1.772, "bader_charge_e": 3.14}, "Mg": {"coordination": 3.9, "bond_A": 2.029, "bader_charge_e": 1.7}, "N": {"coordination": 3.7, "bond_A": 1.872, "bader_charge_e": -2.48}}}, "gap_eV": {"r²SCAN+rVV10": 3.42, "HSE06": 4.2}}}, "changes": {"from": "AlN, stress-free", "the barrier to uniform reversal by the layered hexagonal structure, in meV per formula unit": {"r²SCAN+rVV10": -0.5, "r²SCAN": 0.1, "PBEsol": -3.1, "LDA": -5.3, "HSE06": -0.1, "methods_agree_on_the_sign": "too close to tell"}, "the barrier on the lowest free path found, in meV per formula unit": {"r²SCAN+rVV10": -16.8, "r²SCAN": -16.3, "PBEsol": -17.1, "LDA": -17.5, "HSE06": -16.7, "methods_agree_on_the_sign": "yes"}, "the polarisation that reverses by the layered hexagonal structure, in μC/cm²": {"r²SCAN+rVV10": -0.3, "r²SCAN": -0.3, "PBEsol": -0.3, "LDA": -0.3, "methods_agree_on_the_sign": "too close to tell"}}, "r²SCAN+rVV10_structure_at_the_top_by_the_layered_hexagonal_structure": {"cell_A": [[9.833, 0.0, 0.0], [0.0, 11.354, 0.0], [0.0, 0.0, 8.468]], "fractional_positions": {"Al": "0.0014 0.9953 0.9813; 0.1687 0.2510 0.9755; 0.0019 0.1676 0.2249; 0.1674 0.4166 0.2202; 0.0000 0.9980 0.4745; 0.1678 0.2510 0.4795; 0.9988 0.1656 0.7300; 0.1590 0.4148 0.7333; 0.9993 0.5003 0.9768; 0.9986 0.6647 0.2279; 0.1713 0.9169 0.2315; 0.0010 0.5013 0.4779; 0.1620 0.7477 0.4854; 0.9959 0.6665 0.7272; 0.1665 0.9155 0.7249; 0.3355 0.1693 0.2288; 0.4960 0.4191 0.2231; 0.4973 0.2532 0.4928; 0.3298 0.5006 0.9574; 0.4996 0.7451 0.9726; 0.5009 0.9220 0.2159; 0.5062 0.7481 0.4809; 0.5029 0.9151 0.7414; 0.8330 0.2521 0.9747; 0.6629 0.1728 0.2276; 0.6655 0.9989 0.4731; 0.8333 0.2478 0.4801; 0.6672 0.1663 0.7283; 0.8358 0.4156 0.7261; 0.6691 0.4965 0.9687; 0.8346 0.7520 0.9777; 0.8310 0.9206 0.2243; 0.6663 0.5012 0.4855; 0.8325 0.7524 0.4771; 0.6728 0.6677 0.7339; 0.8336 0.9191 0.7322", "Si": "0.1658 0.7481 0.9716; 0.4990 0.2560 0.9658; 0.3338 0.6581 0.2263; 0.3298 0.4994 0.4963; 0.8342 0.4166 0.2300; 0.6680 0.6605 0.2228", "Mg": "0.3334 0.9996 0.9752; 0.3379 0.9979 0.4776; 0.3319 0.1625 0.7250; 0.5023 0.4201 0.7280; 0.3332 0.6729 0.7247; 0.6681 0.0047 0.9806", "N": "0.0012 0.9998 0.2144; 0.1641 0.2538 0.2121; 0.9987 0.1674 0.4588; 0.1742 0.4258 0.4574; 0.0006 0.0014 0.7134; 0.1529 0.2558 0.7137; 0.9988 0.1648 0.9686; 0.1630 0.4200 0.9670; 0.9898 0.4954 0.2153; 0.1769 0.7385 0.2065; 0.9976 0.6653 0.4582; 0.1560 0.9060 0.4598; 0.9972 0.5015 0.7123; 0.1537 0.7502 0.7213; 0.0070 0.6674 0.9715; 0.1557 0.8988 0.9692; 0.3317 0.0025 0.2143; 0.5017 0.2575 0.2031; 0.3346 0.1807 0.4569; 0.4894 0.4282 0.4569; 0.3347 0.9845 0.7182; 0.5098 0.2497 0.7239; 0.3420 0.1852 0.9717; 0.4996 0.4182 0.9718; 0.3301 0.5058 0.2082; 0.4994 0.7226 0.2116; 0.3311 0.6555 0.4524; 0.5127 0.9043 0.4464; 0.3203 0.4972 0.7116; 0.5145 0.7488 0.7150; 0.3233 0.6685 0.9725; 0.5054 0.9024 0.9794; 0.6708 0.0084 0.2219; 0.8336 0.2627 0.2126; 0.6648 0.1731 0.4624; 0.8333 0.4168 0.4556; 0.6680 0.0012 0.7064; 0.8346 0.2514 0.7152; 0.6600 0.1850 0.9661; 0.8360 0.4185 0.9697; 0.6779 0.4999 0.2129; 0.8237 0.7437 0.2122; 0.6703 0.6629 0.4474; 0.8347 0.9150 0.4607; 0.6801 0.5063 0.7139; 0.8336 0.7497 0.7154; 0.6700 0.6614 0.9784; 0.8418 0.9117 0.9664"}}, "run_times": ["one route's r²SCAN+rVV10 relaxations and elastic bands in our DFT code, with starts and steps from PET-MAD (96 atoms): 644 s on 8 vCPUs (AMD EPYC).", "a search for paths with PET-MAD, and its r²SCAN+rVV10 saddles in our DFT code, 2 runs (96 atoms): 3,456 to 8,329 s each on 8 vCPUs (AMD EPYC, Intel Xeon).", "r²SCAN+rVV10 single points in our DFT code, with a search for lower electronic states and Bader charges (96 atoms): 507 s on 8 vCPUs (AMD EPYC).", "the phases, bands and saddle relaxed again in r²SCAN, in our DFT code, with steps from PET-MAD (96 atoms): 347 s on 8 vCPUs (AMD EPYC).", "r²SCAN single points in our DFT code, with a search for lower electronic states (96 atoms): 159 s on 8 vCPUs (Intel Xeon).", "the phases, bands and saddle relaxed again in PBEsol, in our DFT code, with steps from PET-MAD (96 atoms): 331 s on 8 vCPUs (AMD EPYC).", "PBEsol single points in our DFT code, with a search for lower electronic states (96 atoms): 98 s on 8 vCPUs (Intel Xeon).", "the phases, bands and saddle relaxed again in LDA, in our DFT code, with steps from PET-MAD (96 atoms): 781 s on 8 vCPUs (Intel Xeon).", "LDA single points in our DFT code, with a search for lower electronic states (96 atoms): 117 s on 8 vCPUs (Intel Xeon).", "HSE06 single points in our DFT code, with a search for lower electronic states (96 atoms): 572 s on 16 vCPUs (Intel Xeon).", "r²SCAN+rVV10 single points in our DFT code, with a search for lower electronic states and Berry phases (96 atoms): 144 s on 8 vCPUs (Intel Xeon).", "r²SCAN single points in our DFT code, with a search for lower electronic states and Berry phases (96 atoms): 108 s on 8 vCPUs (AMD EPYC).", "PBEsol single points in our DFT code, with a search for lower electronic states and Berry phases (96 atoms): 127 s on 8 vCPUs (Intel Xeon).", "LDA single points in our DFT code, with a search for lower electronic states and Berry phases (96 atoms): 72 s on 8 vCPUs (AMD EPYC)."]}